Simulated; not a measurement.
{"formula": "LiMgPb2", "space_group": "P4/mmm", "property": "optical response and colour of a metal", "method": {"name": "r²SCAN", "program": "dft", "known_error": "In our tests on 21 metals, its reflectance near 633 nm missed the measured one by 4 percentage points in the median, but by 19 to 28 in copper, TiN and AuAl₂, and in an earlier test by 38 in VN."}, "notes": ["The spectrum is that of independent particles, without local fields or spin–orbit coupling. The free electrons' damping isn't calculated, but taken as 0.1 eV. The transitions between bands are smeared by 0.1 eV, and their lifetimes, which would smooth peaks and dips, are left out.", "A reflectance is a flat surface's at normal incidence, and the colour is that of its mirror reflection in daylight. They and ε are means over polarisations. The film is free-standing and has that mean ε, and the sunlight is AM1.5G. The sphere is far smaller than the wavelength, and a value for a range is a mean over photon energy. The dip is the lowest clear local minimum from 390 to 750 nm, and its place is only rough.", "The lowest plasmon is taken as the first energy at which ε₁ rises through zero with an ε₂ under 2, or under 5 if that zero is sharp. The strongest peak of energy loss can lie far higher."], "structure": {"cell": {"a": 3.625, "c": 7.336}, "sites": [["Li", "1a", 0, 0, 0], ["Mg", "1b", 0, 0, 0.5], ["Pb", "2h", 0.5, 0.5, 0.2435]], "relaxed_in": "r²SCAN", "starting_structure": "a calculated one from the Alexandria database"}, "values": {"unscreened_plasma_energy_of_free_electrons_eV": 8.84, "least_unscreened_plasma_energy_over_polarisations_eV": 8.77, "polarisation_of_plasmon_and_onset": "none, as they are those of the mean ε", "lowest_plasmon_eV": 3.02, "interband_onset_eV": null, "width_of_clear_window_above_plasmon_eV": 0.0, "reflectance_percent": {"450 nm": 73, "550 nm": 91, "633 nm": 94, "650 nm": 94}, "permittivity_at_633_nm": {"ε1": -21, "ε2": 3.2}, "dip_in_reflectance": {"wavelength_nm": 400, "reflectance_percent": 26}, "interband_ε2": {"0.5 eV": 98, "0.75 eV": 35, "1 eV": 15, "1.25 eV": 7.8, "1.5 eV": 4.6, "2 eV": 2.1, "3 eV": 3.2, "5 eV": 3.5}, "plasmonic_quality_−ε1/ε2_at_633_nm": 6.5, "colour_CIELAB": {"L*": 96, "a*": -5, "b*": 16, "C*": 17}, "sunlight_absorbed_by_an_opaque_piece_percent": 12, "daylight_through_a_10_nm_film_percent": 48, "width_of_hyperbolic_range_eV": 0.0, "absorption_of_a_small_sphere_in_water_um2_per_um3": {"400 to 700 nm": 32, "700 to 1350 nm": 0.65}, "mean_interband_ε2_from_800_to_2500_nm": 25}, "ground_state": {"method": "r²SCAN", "program": "dft", "energy_above_hull_meV_per_atom": 16, "magnetic_order": "none"}, "notes_on_the_results": {"notes": ["The free electrons' plasma energy is 8.84 eV (8.9 across c and 8.8 along c). With the transitions between bands, the lowest plasmon lies at 3.02 eV, where the mean ε₁ rises through zero and ε₂, with the free electrons' part, is 3.8. With such a loss a zero counts only if its width is under a fifth of its energy, and this one's width is 0.42 eV. By axis, the lowest plasmons are: 2.99 eV across c and 3.10 eV along c.", "Up to 8 eV, the mean ε₂ of the transitions between bands has a local peak of 14 at 3.6 eV. It is already over 1 at 0.3 eV, the lowest energy that is looked at, so no onset is given. It is over 1 at the plasmon, so no clear window, in which it would stay under 1, opens there.", "Between 0.5 and 5 eV, a small sphere of it in water absorbs with its most prominent peak at 2.82 eV, where its cross-section for each volume is 126 μm² per μm³ and ε is −3.6 + 2.4i for the polarisation that absorbs most. The sphere's plasmon needs ε₁ near −3.5 and a small ε₂.", "From 3.42 eV to 3.63 eV, ε₁ is negative for one polarisation and positive for another, and that is the widest of several such stretches. But to count as hyperbolic it has to be larger in size than ε₂ in both, and no such range is 0.05 eV wide. Within that stretch it comes nearest at 3.52 eV, where ε is −2.5 + 15i across c and 2.6 + 14i along c.", "The remaining notes are on the crystal's structure and ground state.", "The crystal's relaxation began in space group Pmmm with 4 atoms in the primitive cell, and ended within 0.03 Å of the higher symmetry of space group P4/mmm."]}, "run_times": {"this_property": ["r²SCAN single point with independent-particle optics (4 atoms, 600 k-points, 300-point k-mesh for the optics, 51 bands, k·p interpolation between the k-points): 60 s on 4 vCPUs (Intel Xeon)."]}}